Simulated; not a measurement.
{"formula": "Ag7Al2", "space_group": "P-3m1", "property": "Bader charges", "method": {"name": "r²SCAN, with Bader's analysis of the density", "program": "our DFT code", "known_error": "In our tests on over 100 crystals, our DFT code's and VASP's mean charges of an element differed by 0.01 e in the median, and by about 0.3 e at most, in perchlorates, where our DFT code's match a calculation with all the electrons."}, "notes": ["Sites are numbered by element in the order of the structure's list, and are given only where an element's atoms differ by 0.05 e or more.", "A Bader charge is not an oxidation state: in a salt it's usually smaller, and in an alloy it also counts how the atoms share the space.", "Our own script averages the atoms' charges, and gives any maximum of the density on a bond between two like atoms of a non-metal or metalloid to those atoms.", "Electrons between the atoms, as in an electride, count as an atom's unless the density has a maximum there."], "structure": {"cell": {"a": 4.556, "c": 8.397}, "sites": [["Ag", "1a", 0, 0, 0], ["Ag", "2c", 0, 0, 0.3283], ["Ag", "2d", "1/3", "2/3", 0.1166], ["Ag", "2d", "1/3", "2/3", 0.4542], ["Al", "2d", "1/3", "2/3", 0.7806]], "relaxed_in": "r²SCAN", "starting_structure": "a calculated one from the Alexandria database"}, "values": {"mean_charges_e": {"Ag": -0.31, "Al": 1.07}, "charges_of_unlike_sites_e": {"Ag1": -0.09, "Ag2": -0.35, "Ag3": -0.5, "Ag4": -0.17}, "mean_basin_volumes_Å3": {"Ag": 18.2, "Al": 11.7}}, "ground_state": {"method": "r²SCAN", "program": "our DFT code", "energy_above_hull_meV_per_atom": 52, "magnetic_order": "none"}, "run_times": {"this_property": ["Our DFT code, r²SCAN single point with Bader charges (9 atoms, 726 k-points): 23 s on 4 vCPUs (AMD EPYC)."]}}